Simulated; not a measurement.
{"formula": "LaCuPuS4", "space_group": "P-1", "property": "magnetic ground state among collinear orders", "method": {"name": "r²SCAN", "program": "dft", "known_error": "On compounds of Ce, Yb and the actinides in our tests, it told rightly whether a magnet has a net moment or is an antiferromagnet in 29 of 41, and gave moments to 30 of 43 that have no magnetic order."}, "notes": ["The moments are spins alone, and a site's is that within a sphere whose radius is about 0.4 of its atom's shortest bond.", "A label such as Pu1 counts that element's sites, in the structure's order.", "The values with spin–orbit coupling rest on a further run, with no atom moved and the spins started along c. All the others leave it out. A small change in an actinide's spin doesn't show that the coupling matters little.", "A partly filled 5f shell has several states in r²SCAN, and a calculation can end in one that is up to 0.1 eV per atom above the lowest, with another gap and another ranking of the magnetic orders. An order of the 5f electrons can distort a crystal far more here than it really does: in our tests it strained a cubic one by 3.5%.", "The moments on plutonium are the spins alone, without the orbital moment, which opposes the spin and is usually as large or larger. The real moments on plutonium, and their order, may be quite different, or they may vanish. With five 5f electrons plutonium's real moment is about 1 μB at most, and with six it is zero, so a larger spin here doesn't mean a larger real moment.", "r²SCAN puts the filled 5f levels of plutonium too high and the empty ones too low, so the real gap may be much wider than r²SCAN's.", "With spin–orbit coupling a gap in r²SCAN is usually too narrow, so it needn't be nearer the real one than the gap without."], "caution": "Some of these results are doubtful; see the notes after them.", "structure": {"cell": {"a": 8.105, "b": 8.83, "c": 8.878, "alpha": 80.09, "beta": 76.71, "gamma": 76.81}, "sites": [["La", "2i", 0.0666, 0.4804, 0.2365], ["La", "2i", 0.0687, 0.9996, 0.7427], ["Cu", "2i", 0.3072, 0.7475, 0.0158], ["Cu", "2i", 0.3146, 0.2544, 0.49], ["Pu", "2i", 0.429, 0.5108, 0.7638], ["Pu", "2i", 0.4436, 0.0062, 0.2433], ["S", "2i", 0.1137, 0.6645, 0.917], ["S", "2i", 0.1217, 0.1546, 0.4055], ["S", "2i", 0.2483, 0.0056, 0.0121], ["S", "2i", 0.2501, 0.2721, 0.7442], ["S", "2i", 0.2508, 0.7295, 0.2847], ["S", "2i", 0.2516, 0.5284, 0.4814], ["S", "2i", 0.4007, 0.8387, 0.5945], ["S", "2i", 0.4063, 0.3333, 0.0793]], "relaxed_in": "r²SCAN", "starting_structure": "a calculated one from the Alexandria database"}, "values": {"magnetic_order": "ferromagnetic", "kind_of_order_is_decided_in_this_method": false, "net_moment_μB_per_formula_unit": 5.0, "magnetisation_T": 0.39, "site_moments_μB": {"Pu1": 4.71, "Pu2": 4.76, "S7": -0.04, "S8": -0.04, "S3": -0.03}, "with_spin_orbit": {"sizes_of_spin_moments_μB": {"Pu": 4.55}, "net_spin_moment_μB_per_formula_unit": 4.84}, "without_it_on_the_same_k_points": {"sizes_of_spin_moments_μB": {"Pu": 4.74}, "net_spin_moment_μB_per_formula_unit": 5.0}, "list_of_orders_from_another_structure_or_filling": [{"order": "spins opposed in half of the Pu–Pu pairs at 4.36 Å, half at 4.71 Å, all at 5.75 Å, all at 6.72 Å and half at 7.41 Å", "energy_meV_per_magnetic_atom": -10.0}, {"order": "spins opposed in half of the Pu–Pu pairs at 4.36 Å, half at 4.71 Å, all at 5.75 Å, none at 6.72 Å and half at 7.41 Å", "energy_meV_per_magnetic_atom": -7.9}, {"order": "spins opposed in none of the Pu–Pu pairs at 4.36 Å, none at 4.71 Å, none at 5.75 Å, none at 6.72 Å and all at 7.41 Å", "energy_meV_per_magnetic_atom": -0.6}, {"order": "parallel spins", "energy_meV_per_magnetic_atom": 0}, {"order": "spins opposed in all of the Pu–Pu pairs at 4.36 Å, none at 4.71 Å, none at 5.75 Å, all at 6.72 Å and all at 7.41 Å", "energy_meV_per_magnetic_atom": 6.6}]}, "ground_state": {"method": "r²SCAN", "program": "dft", "energy_above_hull_meV_per_atom": 33}, "notes_on_the_results": {"notes": ["By their coarse meshes of k-points, the list's energies can be several meV off.", "The runs in the list of orders had another structure, spin state or filling of the orbitals than the ground state, so their energies don't measure the coupling of its spins.", "The crystal's relaxation began in space group P2_1/m with 14 atoms in the primitive cell, and didn't keep that symmetry.", "The magnetic order is undecided, since an order that lay near or below parallel spins in rougher runs has no final run on this structure. The values are for the lowest that has one. The pairs that S bridges at over 140° are Pu–S–Pu at 5.61 Å (142°).", "This is the lowest state found from ten collinear starts. The list's distances and energies, per Pu, are from rougher runs with fewer k-points, on the structure to which parallel spins first relaxed. With the two compared states relaxed and with the full k-points, the best other state lies 7.5 meV per Pu higher. The list leaves out further states, from +23 up. In the list, the states at −7.9, −0.6, 0 and +6.6 are metals.", "Parallel spins gain 109 meV per Pu by a distortion that changes the crystal's symmetry, to which an opposed order led. Much of that gain may come from another filling of the f orbitals, and not from the atoms' moves.", "Another order, which lay 7.9 meV per Pu below parallel spins in the rougher runs, has no final run on this state's structure. So their lead may be smaller.", "The ground state's band edges weren't searched for again with spin–orbit coupling, so its gap with that may be too wide."]}}